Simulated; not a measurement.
{"formula": "CrV2O5", "space_group": "Cc", "property": "electric field gradients and quadrupole couplings", "method": {"name": "r²SCAN+U (U = 1 eV on Cr and 1 eV on V)", "program": "dft", "known_error": "In our tests on 74 crystals, none a known magnet or with a U, 83 quadrupole couplings lay typically 10% from the measured ones, but small ones can be far off, and in four salts with nearly degenerate d orbitals Fe's Mössbauer splittings were mostly 1.6 to 3 times too large."}, "notes": ["The gradients are for atoms at rest. Vzz is the tensor's principal value of largest size. A coupling is the size of eQVzz/h, for the isotope's tabulated quadrupole moment Q (Stone, IAEA, INDC(NDS)-0833, 2021). A site's number counts its element's sites in the structure's order.", "The gradients are those of the magnetic state, whose order, uneven filling of the orbitals or slight distortion can give a site a gradient or an asymmetry that the structure's symmetry forbids. Where it makes a site's atoms differ, the largest is given. An NQR line leaves out the hyperfine field of that order, which would split it.", "The remaining notes are on the crystal's structure and ground state.", "In our tests on oxides, the gap in r²SCAN with a U missed measured ones by 0.5 eV on average, and was about as often too wide as too narrow.", "r²SCAN+U can choose the wrong magnetic order, or give one to a crystal that really has none.", "With a U, an order of the d orbitals can distort a crystal far more than it really does."], "caution": "Some of these results are doubtful; see the notes after them.", "values": {"sites": {"Cr": {"Vzz_1e21_V_per_m2": 1.33, "asymmetry": 0.88, "isotope": "53Cr", "quadrupole_coupling_size_MHz": 4.81, "highest_NQR_line_MHz": 2.7}, "V1": {"Vzz_1e21_V_per_m2": 5.82, "asymmetry": 0.36, "Vzz_axis": "towards a neighbouring O", "isotope": "51V", "quadrupole_coupling_size_MHz": 7.32, "highest_NQR_line_MHz": 1.55}, "V2": {"Vzz_1e21_V_per_m2": -5.87, "asymmetry": 0.2, "Vzz_axis": "at 75° to its shortest bond (to O)", "isotope": "51V", "quadrupole_coupling_size_MHz": 7.38, "highest_NQR_line_MHz": 1.57}, "O1": {"Vzz_1e21_V_per_m2": -4.24, "asymmetry": 0.17, "isotope": "17O", "quadrupole_coupling_size_MHz": 2.63, "highest_NQR_line_MHz": 0.783}, "O2": {"Vzz_1e21_V_per_m2": -3.29, "asymmetry": 0.86, "isotope": "17O", "quadrupole_coupling_size_MHz": 2.04, "highest_NQR_line_MHz": 0.552}, "O3": {"Vzz_1e21_V_per_m2": -4.45, "asymmetry": 0.19, "isotope": "17O", "quadrupole_coupling_size_MHz": 2.75, "highest_NQR_line_MHz": 0.82}, "O4": {"Vzz_1e21_V_per_m2": -1.55, "asymmetry": 0.5, "isotope": "17O", "quadrupole_coupling_size_MHz": 0.958, "highest_NQR_line_MHz": 0.275}, "O5": {"Vzz_1e21_V_per_m2": -2.9, "asymmetry": 0.68, "isotope": "17O", "quadrupole_coupling_size_MHz": 1.79, "highest_NQR_line_MHz": 0.5}}}, "structure": {"cell": {"a": 10.005, "b": 5.05, "c": 6.926, "beta": 111.8}, "sites": [["Cr", "4a", 0, 0.0058, 0], ["V", "4a", 0.1311, 0.4931, 0.7244], ["V", "4a", 0.3659, 0.0012, 0.7731], ["O", "4a", 0.0001, 0.1999, 0.7453], ["O", "4a", 0.0776, 0.3398, 0.4437], ["O", "4a", 0.1855, 0.1605, 0.1575], ["O", "4a", 0.302, 0.3584, 0.8359], ["O", "4a", 0.4195, 0.1576, 0.5533]], "relaxed_in": "r²SCAN+U (U = 1 eV on Cr and 1 eV on V)", "starting_structure": "a calculated one from the Open Quantum Materials Database"}, "ground_state": {"method": "r²SCAN+U", "program": "dft", "energy_above_hull_meV_per_atom": 0, "magnetic_order": "ferromagnetic"}, "notes_on_the_results": {"notes": ["By Löwdin's projections, V1's d orbitals hold 3.18 electrons, and dxy + dx²−y² − (dxz + dyz)/2 − dz² is +0.48, with z along the axis of Vzz; V2's d orbitals hold 3.29 electrons, and dxy + dx²−y² − (dxz + dyz)/2 − dz² is −0.45, with z along the axis of Vzz. These counts move charge from anions to cations, so they compare only between sites with like neighbours, and to about 0.03 electron. A positive imbalance makes Vzz more positive, but uneven p orbitals, which aren't counted, often outweigh it.", "Where the asymmetry is near 1, Vzz's sign and axis say little.", "The remaining notes are on the crystal's structure and ground state.", "The crystal's relaxation began in space group C2/c with 16 atoms in the primitive cell, and didn't keep that symmetry.", "The electrons with a U may settle in several states, and this is the lowest that a search found in this cell."]}, "run_times": {"this_property": ["r²SCAN+U single point with electric field gradients (16 atoms, 288 k-points, spin-polarised): 46 s on 16 vCPUs (AMD EPYC).", "r²SCAN+U single point (16 atoms, 288 k-points, spin-polarised): 64 s on 16 vCPUs (AMD EPYC).", "Together these used 29 vCPU-minutes."]}}